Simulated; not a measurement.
{"formula": "Ca6ZnAl", "space_group": "I4/mmm", "property": "relaxed structure and formation energy", "method": {"name": "r²SCAN", "program": "dft", "known_error": "On alloys and other crystals with few anions or none in our tests, it missed measured formation enthalpies by 0.05 eV per atom and volumes by 1.5% on average. Its competing phases and elements may have used any of our builds. Put on one zero, their energies agreed within 0.13 meV per atom in nine of ten, but about one magnetic run in fifty ended in another state."}, "notes": ["A learned potential took the relaxation's first steps, and DFT finished it. No distortion of lower symmetry was looked for, except any that an order of spins or orbitals brings, so the crystal may be unstable against one.", "The hull is built from a list of measured and predicted phases of these elements, in the same method. Most of those were relaxed by a learned potential and then loosely by DFT, which in a few left the potential's cell as it was.", "The states at the Fermi level are averaged over about 0.1 eV.", "A label such as Ca1 counts that element's sites, in the structure's order.", "The formation energy is relative to fcc Ca, hcp Zn and fcc Al.", "Our list of phases has no other structure of this formula, so none was compared."], "values": {"formation_energy_eV_per_atom": -0.118, "energy_above_hull_meV_per_atom": 31, "cohesive_energy_eV_per_atom": 2.31, "band_gap_eV": 0.0, "states_at_fermi_level_per_eV_per_atom": 0.7, "unenhanced_sommerfeld_coefficient_mJ_per_K2_per_mol_of_atoms": 1.64, "density_g_per_cm3": 2.04, "volume_Å3_per_atom": 33.86, "magnetic_order": "none", "dimensions_of_bonding": 3, "is_polar": false, "nearest_neighbours_Å": {"Ca–Al": 3.21, "Ca–Zn": 3.21, "Ca–Ca": 3.56}, "neighbours": {"Ca1": "12 Ca (4 at 3.78, 4 at 3.97 and 4 at 4.01 Å) [cuboctahedron]", "Ca2": "2 Zn at 3.21 Å, 2 Al at 3.21 Å and 9 Ca at 3.56 to 4.01 Å", "Zn": "8 Ca at 3.21 Å [cube]", "Al": "8 Ca at 3.21 Å [cube]"}, "shortest_distances_of_other_pairs_Å": {"Zn–Al": 3.78}, "lowest_mixture_of_other_formulas": [{"formula": "Ca8Al3", "space_group": "P-1", "share_of_atoms": 0.458, "formation_energy_eV_per_atom": -0.185, "structure_is_from": "the Materials Project"}, {"formula": "Ca2Zn", "space_group": "I4/mmm", "share_of_atoms": 0.375, "formation_energy_eV_per_atom": -0.171, "structure_is_by_analogy": true}, {"formula": "Ca", "share_of_atoms": 0.167}], "energy_above_that_mixture_meV_per_atom": 31}, "structure": {"cell": {"a": 5.343, "c": 18.981}, "sites": [["Ca", "4e", 0, 0, 0.2513], ["Ca", "8g", 0, 0.5, 0.0938], ["Zn", "2a", 0, 0, 0], ["Al", "2b", 0, 0, 0.5]], "relaxed_in": "r²SCAN", "before_relaxation": {"source": "a calculated one from the Alexandria database", "space_group": "I4/mmm", "cell": {"a": 5.356, "c": 18.745}, "sites": [["Ca", "4e", 0, 0, 0.2518], ["Ca", "8g", 0, 0.5, 0.0951], ["Zn", "2a", 0, 0, 0], ["Al", "2b", 0, 0, 0.5]]}}, "notes_on_the_results": {"notes": ["The relaxed crystal is itself among the listed phases, one from Alexandria.", "No lower state came from starting with parallel or opposed spins. The first, coarse run had moments, which died in the relaxation."]}, "run_times": {"relaxation_and_ground_state": ["The learned potential PET-MAD, first guess at the structure, which DFT may not use (8 atoms): 15 s on 4 vCPUs (AMD EPYC).", "r²SCAN single point, 7 runs: from 8 s (8 atoms, 147 k-points, light settings) to 62 s (8 atoms, 147 k-points, spin-polarised, light settings) on 4 vCPUs (AMD EPYC), summing to 3.1 min.", "r²SCAN single point (16 atoms, 64 k-points, spin-polarised, light settings): 19 s on 16 vCPUs (AMD EPYC).", "r²SCAN relaxation, 3 runs (8 atoms): from 6 s (392 k-points, 4 steps) to 22 s (147 k-points, spin-polarised, 5 steps) on 16 vCPUs (AMD EPYC), summing to 47 s.", "r²SCAN single point with band energies (8 atoms, 243 k-points, bands at 87 k-points): 5 s on 16 vCPUs (AMD EPYC).", "Together these used 32 vCPU-minutes."]}}